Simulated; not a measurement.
{"formula": "CuIn5Se8", "space_group": "C2", "property": "spin–orbit splittings at the band edges", "method": {"name": "r²SCAN with spin–orbit coupling", "program": "dft", "known_error": "In our tests on 11 semiconductors with no atom heavier than tellurium, r²SCAN's split-off energies were typically 5% under the measured ones (in Carrier and Wei, arXiv:cond-mat/0403409), while its gaps are usually too narrow, and its spin splittings have had only one test against measurement (Sakano et al., arXiv:1205.3005)."}, "notes": ["The bands, and so the gap, were made self-consistent with spin–orbit coupling, with no atom moved.", "The remaining notes are on the crystal's structure and ground state.", "r²SCAN+rVV10 puts Cu's and Ag's filled d levels too high, so such a compound's gap is typically 0.6 to 1.1 eV too narrow, and can close."], "caution": "Some of these results are doubtful; see the notes after them.", "values": {"r²SCAN_gap_without_the_coupling_eV": 0.41, "r²SCAN_gap_with_the_coupling_eV": 0.4, "valence_top_at": "Γ", "conduction_bottom_at": "Γ", "valence_split_off_energy_eV": 0.1, "valence_spin_splitting_meV": 0, "valence_spin_splitting_coefficient_α_eV_Å": 0.08, "conduction_spin_splitting_meV": 0, "conduction_spin_splitting_coefficient_α_eV_Å": 0.08}, "measured": ["Measured on CuIn5Se8 (phase not stated): optical gap 1.32 eV (ordered vacancy compound)."], "structure": {"cell": {"a": 8.155, "b": 11.553, "c": 8.146, "beta": 90.07}, "sites": [["Cu", "2a", 0, 0, 0], ["In", "2a", 0, 0.4875, 0], ["In", "2b", 0, 0.0085, 0.5], ["In", "2b", 0, 0.4973, 0.5], ["In", "4c", 0.239, 0.2478, 0.2379], ["Se", "4c", 0.0221, 0.6352, 0.2479], ["Se", "4c", 0.0255, 0.1273, 0.7659], ["Se", "4c", 0.2325, 0.8712, 0.0234], ["Se", "4c", 0.2473, 0.8607, 0.4779]], "relaxed_in": "r²SCAN+rVV10", "starting_structure": "a guess, made by putting other elements into another crystal's structure, and relaxing or resizing it with learned potentials"}, "ground_state": {"method": "r²SCAN+rVV10", "program": "dft", "energy_above_hull_meV_per_atom": 0, "magnetic_order": "none"}, "notes_on_the_results": {"notes": ["r²SCAN's gap with the coupling, 0.40 eV, is well under HSE06's with spin–orbit coupling, 1.03, which can make the spin splittings many times too large.", "Without the coupling, the valence edge at Γ has three levels within 157 meV. With it, the second pair of levels there lies 87 meV lower than the first, and the third 193 meV lower. That fits one threefold level which the crystal field has split, with a split-off energy of 100 meV, though the levels' orbitals weren't examined.", "Without the coupling, the conduction edge isn't a threefold level that lies clear of the other bands, so it gets no split-off energy.", "Spins at the valence edge: the band's two branches lie within 1 meV of each other. Near Γ they part by 2αk, with a linear coefficient α of 0.08 eV Å roughly along [1 0 −3], 0.07 along [0 1 0], and next to nothing at right angles to both. The spins point towards the point or away from it, in a radial pattern, one way where k lies along [3 0 2] and the other way where it lies across that. Their component along any one axis makes up at most 53% of their squared length, with each direction of k weighted by its splitting squared. Rashba's pattern makes up 2% of the spins' squared length, with the same weights.", "Spins at the conduction edge: the band's two branches lie within 1 meV of each other. Near Γ they part by 2αk, with a linear coefficient α of 0.08 eV Å along [1 0 2] and under 0.05 across it. The spins point towards the point or away from it, in a radial pattern, one way where k lies along [1 0 1] and the other way where it lies across that. Their component along any one axis makes up at most 73% of their squared length, with each direction of k weighted by its splitting squared. Rashba's pattern makes up 4% of the spins' squared length, with the same weights."]}, "run_times": {"this_property": ["r²SCAN single point (14 atoms, 30 k-points): 17 s on 4 vCPUs (AMD EPYC).", "r²SCAN single point (14 atoms, 128 k-points): 17 s on 16 vCPUs (AMD EPYC).", "r²SCAN single point with band energies (14 atoms, 60 k-points, bands at 113 k-points): 34 s on 16 vCPUs (AMD EPYC).", "r²SCAN single point with band energies (14 atoms, 60 k-points, bands at 5 k-points): 29 s on 4 vCPUs (AMD EPYC).", "r²SCAN+SOC single point with band energies (14 atoms, 45 k-points, with a search for the band edges over many further k-points): 1.7 min on 16 vCPUs (AMD EPYC).", "Together these used 44 vCPU-minutes."]}}